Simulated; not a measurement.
{"formula": "MgZn3W4O16", "space_group": "P2", "property": "spontaneous polarisation and its reversal", "method": {"name": "r²SCAN, by the Berry phase along a path from a relaxed non-polar structure, at 0 K", "program": "The DFT code, with our own scripts for that structure, the path, the branch and the barrier", "known_error": "In our tests on 22 ferroelectric phases, the polarisation at 0 K was typically 28% from the one measured at finite temperature and usually too high, by half or more in all five with barriers under 5 meV per atom. At worst it was 6.6 times the measured one in SrBi₂Ta₂O₉ and 3.5 times in Sn₂P₂S₆, or 1.9 and 2.3 times other published values, which we took up only after seeing those misses. No measurement tests the barrier or the field."}, "notes": ["The polarisation by this route is the change from the reference, a non-polar structure halfway to the reversed crystal, on the one branch that the Berry phase follows over 7 points of a path from there to the crystal, which are interpolated and not relaxed. It is the charge that this route carries, and one that moves other atoms, or turns whole molecules, can give another size or the opposite sign.", "The reference was relaxed with its symmetry held, and is given with its own axes, origin and order of sites.", "The shifts of the crystal's sites run from the reference to the crystal, and are measured from the mean of the O atoms.", "The reference is the top of the path. Another route could be easier.", "Of six far references that were found, DFT was given only the two that a learned potential, PET-OMat, chose after relaxing each itself. No value here is the potential's.", "References were sought only in the crystal's primitive cell. An antipolar order that needs a larger cell wasn't tried, and could lie far lower, even below the crystal.", "The values leave out spin–orbit coupling.", "The remaining notes are on the crystal's structure and ground state.", "In a wide-gap oxide of Ti, V, Nb, Ta, Mo or W, the gap in r²SCAN is typically 0 to 15% below the measured edge of absorption, by our tests."], "caution": "Some of these results are doubtful; see the notes after them.", "values": {"spontaneous_polarisation_μC_per_cm2": null, "switching_barrier_upper_bound_meV_per_atom": 126, "polar_well_depth_upper_bound_meV_per_atom": 126, "ideal_switching_field_upper_bound_MV_per_cm": null, "polarisation_by_this_route_μC_per_cm2": 1.8, "its_components_along_the_axes_μC_per_cm2": {"b": -1.8}, "quanta_between_branches_μC_per_cm2": {"b": 34.8}, "shifts_along_the_polarisation_Å": {"Mg": 0.46, "Zn1": 0.4, "Zn2": -0.4, "W1": -0.76, "W2": 0.0, "W3": 0.39, "O1": 0.14, "O2": -0.23, "O3": 0.06, "O4": -0.31, "O5": 0.14, "O6": -0.04, "O7": 0.21, "O8": 0.04}, "reference_band_gap_eV": 2.86, "reference_energy_above_the_crystal_meV_per_atom": 126, "reference_structure": {"space_group": "C222", "cell": {"a": 9.438, "b": 9.614, "c": 6.099}, "sites": [["Mg", "2a", 0, 0, 0], ["Zn", "2b", 0, 0.5, 0], ["Zn", "4f", 0.2413, 0, 0.5], ["W", "4h", 0, 0.2607, 0.5], ["W", "4k", 0.25, 0.25, 0.9341], ["O", "8l", 0.1102, 0.1324, 0.6513], ["O", "8l", 0.1209, 0.3741, 0.8186], ["O", "8l", 0.126, 0.3667, 0.3678], ["O", "8l", 0.146, 0.1404, 0.1024]]}}, "structure": {"cell": {"a": 6.757, "b": 5.714, "c": 6.815, "beta": 92.84}, "sites": [["Mg", "1a", 0, 0.0008, 0], ["Zn", "1d", 0.5, 0.0108, 0.5], ["Zn", "2e", 0.2513, 0.6512, 0.7499], ["W", "1b", 0, 0.1482, 0.5], ["W", "1c", 0.5, 0.1477, 0], ["W", "2e", 0.2488, 0.5138, 0.2502], ["O", "2e", 0.0456, 0.7092, 0.1969], ["O", "2e", 0.0491, 0.2247, 0.2353], ["O", "2e", 0.2012, 0.4382, 0.5156], ["O", "2e", 0.2047, 0.9552, 0.5519], ["O", "2e", 0.2957, 0.9554, 0.9484], ["O", "2e", 0.2981, 0.4375, 0.985], ["O", "2e", 0.4517, 0.2255, 0.2651], ["O", "2e", 0.4536, 0.7066, 0.3018]], "relaxed_in": "r²SCAN", "starting_structure": "a guess, made by putting other elements into another crystal's structure, and relaxing or resizing it with learned potentials"}, "ground_state": {"method": "r²SCAN", "program": "dft", "energy_above_hull_meV_per_atom": 0, "magnetic_order": "none"}, "notes_on_the_results": {"notes": ["The polarisation is given as this route's and not as the crystal's, since the route carries so little charge for its barrier that a field is unlikely to drive it.", "No switching field is given, since the polarisation, as interpolated over 4 even steps, grows only slowly along part of the path, or falls there.", "The path has a gap at every point that was calculated.", "Another reference, in space group P2/m, lies 183 meV per atom above the crystal. Its unrelaxed path's barrier is 239 meV per atom. By that route the polarisation would be 138 μC/cm² along +b, since other atoms end in other places, and so more or less charge is carried across the crystal.", "Another reference, in space group P2/m, lies 182 meV per atom above the crystal. Its unrelaxed path's barrier is 247 meV per atom. By that route the polarisation would be 141 μC/cm² along −b, since other atoms end in other places, and so more or less charge is carried across the crystal.", "The search went on to far references, which take a large shear, or a shift of over 1.2 Å for some atom or 0.56 Å as a root mean square. Their paths' values are printed only for comparison, since a real crystal may well not switch by so long a route.", "A far one, in space group Pmmm, lies 349 meV per atom above the crystal. Its unrelaxed path's barrier is 628 meV per atom, and it carries 138 μC/cm²."]}, "run_times": {"this_property": ["r²SCAN relaxation, 10 runs (24 atoms): from 7 s (36 k-points, 2 steps) to 31 s (36 k-points, 11 steps) on 16 vCPUs (AMD EPYC), summing to 2.5 min.", "r²SCAN single point (24 atoms, 128 k-points): 33 s on 4 vCPUs (AMD EPYC).", "r²SCAN single point, 4 runs (24 atoms): from 11 s (150 k-points) to 18 s (140 k-points) on 16 vCPUs (AMD EPYC), summing to 52 s.", "r²SCAN single point with band energies, 6 runs (24 atoms): from 5 s (36 k-points, bands at 23 k-points) to 16 s (96 k-points, bands at 95 k-points) on 16 vCPUs (AMD EPYC), summing to 67 s.", "r²SCAN single point with band energies, 2 runs (24 atoms): 15 s (32 k-points, bands at 4 k-points) and 17 s (36 k-points, bands at 10 k-points) on 4 vCPUs (AMD EPYC).", "r²SCAN single point with Berry-phase polarisation, 8 runs (24 atoms): from 28 s to 41 s (both of those: 80 k-points) on 4 vCPUs (AMD EPYC), summing to 4.6 min.", "r²SCAN single point with Berry-phase polarisation, 35 runs (24 atoms): from 9 s (5×5×5 k-mesh) to 23 s (150 k-points) on 16 vCPUs (AMD EPYC), summing to 10 min.", "The learned potential PET-OMat, screening of polarisation-switching paths (24 atoms, 6 paths): 35 s on 4 vCPUs (Intel Xeon).", "Together these used 4.4 vCPU-hours."]}}